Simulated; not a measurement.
{"formula": "Zr3Fe7B2", "space_group": "R-3m", "property": "magnetic moments under pressure", "method": {"name": "r²SCAN, from cells of slightly less and more volume with the shape and atoms relaxed, at 0 K", "program": "dft", "known_error": "In our tests of r²SCAN on three strongly magnetic metals, the net moment's fall with pressure was within 12% of the measured one in two of them, but three times too small in YFe₂, and in 29 crystals whose d ln m/d ln V was 1 or more, another meta-GGA found no magnetic order in half, and typically differed by a factor of two in the rest."}, "notes": ["The remaining notes are on the crystal's structure and ground state.", "r²SCAN puts the magnetic metals Cr, Fe and Co too low in energy beside many of their compounds, so one that has been made can seem unstable, most of all where that element is among its competing phases.", "r²SCAN can give a metal moments that are too large, or that the real one lacks, and can choose the wrong order."], "values": {"log_moment_slope_with_log_volume": 1.31, "hydrostatic_bulk_modulus_GPa": 153}, "structure": {"cell": {"a": 4.997, "c": 21.504}, "sites": [["Zr", "3a", 0, 0, 0], ["Zr", "6c", 0, 0, 0.1431], ["Fe", "3b", 0, 0, 0.5], ["Fe", "18h", 0.1672, 0.8328, 0.4053], ["B", "6c", 0, 0, 0.3325]], "relaxed_in": "r²SCAN", "starting_structure": "a calculated one from the Alexandria database"}, "ground_state": {"method": "r²SCAN", "program": "dft", "energy_above_hull_meV_per_atom": 110, "magnetic_order": "antiferromagnetic"}, "notes_on_the_results": {"notes": ["With 2% less and more volume (steps of 0.02 in ln V), and the shape and atoms relaxed, in the same magnetic order, the pressure changes by +3.19 and −2.95 GPa, which is a bulk modulus of 153 GPa. Each 1% of volume changes a by 0.37% and c by 0.26%.", "The integral of the spin density's size, which is 1.70 μB per atom, changes by −2.69% when squeezed and by +2.56% when stretched, so d ln m/d ln V is 1.31."]}, "run_times": {"this_property": ["r²SCAN relaxation in a fixed cell, 7 runs (24 atoms, 392 k-points, spin-polarised): from 61 s to 82 s (both of those: 3 steps) on 16 vCPUs (AMD EPYC), summing to 8.1 min."]}}